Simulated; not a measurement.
{"formula": "Ra2CmO4", "space_group": "Pbam", "property": "refractive index and optical absorption", "method": {"name": "r²SCAN by independent particles, moved to HSE06's gap, without excitons, local fields, phonons or spin–orbit coupling", "program": "dft", "known_error": "We have no test on magnets, and in our tests on 54 other crystals with direct gaps over 1.2 eV, it missed the refractive index measured below the gap by 3% on average."}, "notes": ["Spin–orbit coupling, which is left out, widens the band gap by an estimated 0.13 eV, and may move the onsets by as much.", "The onsets share the error of HSE06's gap. We have no test on such magnets, and in our tests on four magnetic dioxides of actinides HSE06 missed the measured gap by 0.3 eV on average.", "The remaining notes are on the crystal's structure and ground state.", "Nearly all the compounds of Cm and Ra from which the hull is built are copies of like elements' compounds, so a missing competing phase is likelier than usual.", "A partly filled 5f shell has several states in r²SCAN, and a calculation can end in one that is up to 0.1 eV per atom above the lowest, with another gap and another ranking of the magnetic orders.", "The ground state's moments on curium are the spins alone, without the orbital moments that spin–orbit coupling brings. The real moments on curium, and their order, may be quite different, or they may vanish.", "r²SCAN puts the filled 5f levels of curium too high and the empty ones too low, so the real gap may be much wider than r²SCAN's, as it was by 1.5 to 2 eV in our tests of three dioxides.", "r²SCAN can choose the wrong magnetic order, or give one to a crystal that really has none."], "caution": "Some of these results are doubtful; see the notes after them.", "structure": {"cell": {"a": 6.689, "b": 10.877, "c": 3.758}, "sites": [["Ra", "4g", 0.0646, 0.3249, 0], ["Cm", "2b", 0, 0, 0.5], ["O", "4g", 0.2107, 0.0487, 0], ["O", "4h", 0.1267, 0.8231, 0.5]], "relaxed_in": "r²SCAN", "starting_structure": "a guess, made by putting other elements into another crystal's structure, with its cell estimated from like compounds, by learned potentials and a fit to DFT's volumes"}, "values": {"refractive_index_at_long_wavelengths": 2.12, "electronic_permittivity": 4.5, "refractive_index_at_589_nm": 2.0, "refractive_index_at_589_nm_by_polarisation": {"along a": 1.68, "along b": 2.18, "along c": 2.11}, "birefringence_at_long_wavelengths": 0.143, "birefringence_at_589_nm": 0.498, "abbe_number": null, "onset_of_direct_absorption_at_1_per_μm_eV": 1.78, "onset_above_band_gap_eV": 0.15, "onset_of_direct_absorption_at_10_per_μm_eV": 1.89, "direct_absorption_at_589_nm_per_μm": 5.4, "efficiency_of_an_ideal_solar_cell_0.5_μm_thick_by_direct_absorption_percent": 23.9}, "ground_state": {"method": "r²SCAN", "program": "dft", "energy_above_hull_meV_per_atom": 66, "magnetic_order": "antiferromagnetic"}, "notes_on_the_results": {"notes": ["Every transition is moved up by 1.15 eV, which makes the least direct gap 1.77 eV, as in HSE06. The band gap in HSE06 is 1.63 eV, and without phonons nothing is absorbed between the two.", "The transition across r²SCAN's least direct gap is forbidden or nearly so: its Kane energy 2|p|²/m is under 0.01 eV. The first transition at that point whose mean Kane energy is 1 eV or more lies 2.94 eV higher.", "The polarisations' onsets lie close together: their spread, from where one reaches 1 per μm to where all do, is 0.03 eV.", "Up to 9 eV, the mean ε₂, smoothed by 0.1 eV, has peaks of 1.7 at 1.9 eV, 0.92 at 3.2 eV, 5.1 at 5.3 eV and 4.4 at 7.9 eV.", "Light of 589 nm lies above the direct gap, so the index there is the real part of a complex one, which we haven't tested and which can change fast with the wavelength. The mean index doesn't rise from 656 nm to 486, where it is 2.43 and 2.11, so it has no Abbe number.", "Sunlight (AM1.5G) offers 24.7 mA/cm² above the band gap of 1.63 eV, of which a film 500 nm thick on a mirror, with no reflection at its front, absorbs 19.6 by direct transitions. With only the radiative loss of a perfect absorber with that gap, a film's efficiency would be 23.9%. That is as uncertain as the absorption near the edge.", "The shift exceeds the gap that it corrects, so the strength of the absorption near the edge is uncertain. Where that absorption is strong, the index is uncertain too, even at long wavelengths. In a magnet one shift for all transitions is crude, and those within an ion's own shell, which colour many such crystals, are missing. If p, d or f levels of Cm form a band edge, spin–orbit coupling mixes them, which can brighten a weak or forbidden transition, though not one that parity forbids. r²SCAN misplaces the f levels of Cm, so the transitions from or to them are unreliable.", "The remaining notes are on the crystal's structure and ground state.", "Another structure of this formula, one built by analogy with a form of Ba₂GdO₄, in space group I4/mmm, lies 55 meV per atom below the crystal.", "The ground state's band edges weren't searched for again with spin–orbit coupling, so its gap with that may be too wide."]}, "run_times": {"this_property": ["HSE06 single point with band energies, 2 runs (28 atoms, 8 k-points, bands at 1 k-point, spin-polarised): 5.3 to 7.6 min each on 32 vCPUs (Intel Xeon).", "PBEsol+U single point, 2 runs (28 atoms, 8 k-points, spin-polarised): 39 to 57 s each on 4 vCPUs (Intel Xeon).", "PBEsol+U search for the lowest filling of the orbitals (28 atoms, 8 k-points, spin-polarised, light settings): 31 s on 4 vCPUs (Intel Xeon).", "r²SCAN single point with independent-particle optics, 2 runs (28 atoms, 72 k-points, spin-polarised): 97 s (1 k-point for the optics, 127 empty bands) and 41 min (194 empty bands, k·p interpolation between the k-points) on 16 vCPUs (Intel Xeon).", "Together these used 18 vCPU-hours."]}}